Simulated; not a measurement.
{"formula": "Cs2NpBr5Cl", "space_group": "I4mm", "property": "magnetic ground state among collinear orders", "method": {"name": "r²SCAN+rVV10", "program": "dft", "known_error": "On compounds of Ce, Yb and the actinides in our tests, it told rightly whether a magnet has a net moment or is an antiferromagnet in 29 of 41, and gave moments to 30 of 43 that have no magnetic order."}, "notes": ["The moments are spins alone, and a site's is that within a sphere whose radius is about 0.4 of its atom's shortest bond.", "The values with spin–orbit coupling rest on a further run, with no atom moved and the spins started along c. All the others leave it out. A small change in an actinide's spin doesn't show that the coupling matters little.", "A partly filled 5f shell has several states in r²SCAN, and a calculation can end in one that is up to 0.1 eV per atom above the lowest, with another gap and another ranking of the magnetic orders.", "The moments on neptunium are the spins alone, without the orbital moment, which opposes the spin and is usually as large or larger. The real moments on neptunium, and their order, may be quite different, or they may vanish.", "r²SCAN puts the filled 5f levels of neptunium too high and the empty ones too low, so the real gap may be much wider than r²SCAN's, as it was by 1.5 to 2 eV in our tests of three dioxides.", "With spin–orbit coupling a gap in r²SCAN+rVV10 is usually too narrow, so it needn't be nearer the real one than the gap without."], "caution": "Some of these results are doubtful; see the notes after them.", "values": {"magnetic_order": "antiferromagnetic", "kind_of_order_is_decided_in_this_method": true, "net_moment_μB_per_formula_unit": 0.0, "site_moments_μB": {"Np": [2.89, -2.89]}, "with_spin_orbit": {"sizes_of_spin_moments_μB": {"Np": 2.74}}, "without_it_on_the_same_k_points": {"sizes_of_spin_moments_μB": {"Np": 2.89}}, "list_of_orders": [{"order": "the ground state's order (spins opposed in half of the Np–Np pairs at 7.70 Å)", "energy_meV_per_magnetic_atom": -0.5}, {"order": "spins opposed in all of the Np–Np pairs at 7.70 Å", "energy_meV_per_magnetic_atom": -0.4}, {"order": "parallel spins", "energy_meV_per_magnetic_atom": 0}, {"order": "no moments", "energy_meV_per_magnetic_atom": 2449}]}, "structure": {"cell": {"a": 7.731, "c": 10.853}, "sites": [["Cs", "4b", 0, 0.5, 0], ["Np", "2a", 0, 0, 0.2479], ["Br", "2a", 0, 0, 0.5019], ["Br", "8c", 0.2524, 0.2524, 0.2506], ["Cl", "2a", 0, 0, 0.0092]], "relaxed_in": "r²SCAN+rVV10", "starting_structure": "a calculated one from the Alexandria database"}, "ground_state": {"method": "r²SCAN+rVV10", "program": "dft", "energy_above_hull_meV_per_atom": 3}, "notes_on_the_results": {"notes": ["By their coarse meshes of k-points, the list's energies can be several meV off.", "Spins are opposed in half of the Np–Np pairs at 7.70 Å and in all at 7.73 Å. The spins form alternating (110) layers, 5.5 Å apart. With its spins parallel, the net moment is 3.00 μB per formula unit, which counts the spin outside the spheres too. The spins lie 7.7 Å or more apart and hardly couple, so they would be paramagnetic at all but the lowest temperatures.", "This is the lowest state found from four collinear starts. The list's distances and energies, per Np, are from rougher runs with fewer k-points, on the structure relaxed from parallel spins. With the full k-points, and relaxed only where that promised a gain, this state lies 0.5 meV per Np below parallel spins. Relaxing this order promised next to no gain, so its structure is the one to which the parallel start relaxed. In the list, the state at +2449 is a metal."]}}